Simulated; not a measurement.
{"material": "amorphous ZnSnO₃", "defect": "Al in place of Zn", "method": "These results are calculated by density functional theory, in the hybrid HSE06 unless a key names another functional. The film is modelled by 6 periodic cells, with no surface, which were chosen from 8 for a low energy and a wide gap. First the learned potential PET-MAD-S 1.6 quenched them from the melt at about 60 K/ps, with springs to keep hot anions from pairing. r²SCAN then aged each by keeping whichever of over 100 local disturbances lowered it, and r²SCAN+rVV10 relaxed it to zero stress. Plain r²SCAN then relaxed its atoms once more. Each site is a random Zn atom of a cell. The film only relaxes about the defect, and isn't melted or annealed with it, so an impurity that was there during growth may be bonded otherwise. Our plane-wave PAW DFT code relaxed each charge at fixed volume and spin, first in r²SCAN (500 eV) from distorted starts and from the neighbouring charges' structures, and then in HSE06 (450 eV) from the best of those, at the k-point (¼, ¼, ¼), with Γ too for the band edges. Spin–orbit coupling and zero-point motion are left out. Charged cells have Kumagai and Oba's correction, and vertical levels that of Gake et al., both in our own code, with the film's dielectric constants from perturbation theory in r²SCAN, at Γ in one to three of its cells.", "known_error": "In our tests, mostly on vacancies, H and main-group guests in oxides and nitrides, a site's thermodynamic level in HSE06 moved by 0.05 eV in VASP at the same structures (root mean square), by 0.2 in a cell four times as large, and by 0.2 with 60% more starts, which moved a mean of six sites by 0.1. Most hardly moved, and a few by 1 eV or more. Those starts moved HSE06's vertical levels by 0.4 eV, and formation energies in both HSE06 and r²SCAN by 0.2, apart from two sites in Si₃N₄. Where we compared them, HSE06's gaps of such cells lay from about 1.5 eV under measured ones (SiO₂ and AlN) to about 1 over (Nb₂O₅), so whether a level near an edge is in a real film's gap isn't settled.", "check_against_measurements": "In HSE06, eleven vertical levels in amorphous oxides were 0.9 eV from measured absorption, photoemission and detrapping energies (root mean square), which misses our bar of 0.6, though an absorption also has the attraction that these leave out. The error in a change was 1.2 eV, against 2.1 for predicting none. HSE06's thermodynamic levels in two silicate glasses failed against redox potentials in melts: under 80% of pairs were in order, and changes were worse than predicting none. A melt compensates each charge and these cells don't, and the errors follow the defect's charge, by about 1 eV for each unit.", "definitions": "A level is the Fermi level at which two relaxed charges are equal in energy, whatever barrier lies between them. A vertical level keeps the atoms of its first charge, and has no attraction between electron and hole. Each method's edges are its own highest filled and lowest empty levels of the same cell with nothing added. They can be tail states, and they and the film's own traps can lie on the miscoordinated atoms that a fast quench leaves. U is the level at which a charge gains an electron less that at which it loses one. It is given only at sites where every carrier is on or beside the defect, and the spin on the Al changes in both steps with no bond between anions made or broken, so its mean needn't be the difference of the mean levels. A carrier counts as spread if under about half of it lies in a sphere of 15 atoms' volume. So small a cell can't hold a shallow, hydrogen-like state. A state with no unpaired electron is spin-restricted. Each method has its own state of each charge, which is the lowest that it found, except that one with a spread carrier has to be 0.7 eV lower to count, and one with a carrier trapped elsewhere 0.5 eV. Charges that weren't tried can be lower, as the film itself can trap further carriers. A bond is any contact within 0.45 Å of the covalent radii's sum that no third atom bridges at over 80°. Formation energies have the Fermi level at the method's own valence edge, and exchange atoms with fcc Al and hcp Zn. They leave out what the glass itself gained, where undoing the defect shows a gain. If the Al held all the change, its formal valence would be the charge plus 2. An atom's spin or share is that in its Voronoi cell.", "charges_tried": ["+1", "0"], "site": "1 of 6", "place_angstrom": [2.08, 3.57, 0.09], "bonds_of_the_Zn_that_was_there_in_r2scan": "O at 1.94, O at 1.96, O at 1.96, O at 2.04 Å", "the_host_cells_atoms_by_number_of_bonds_in_r2scan": {"O": {"2": 1, "3": 37, "4": 25}, "Sn": {"4": 1, "5": 3, "6": 17}, "Zn": {"4": 13, "5": 8}}, "structure_before_relaxing_made_from_the_r2scan_host": {"lattice_angstrom": [[10.799, 0.252, 0.291], [0.252, 10.941, -0.074], [0.291, -0.074, 10.643]], "positions_angstrom": {"O1": [6.51, 0.92, 1.59], "O2": [8.51, 8.46, 8.79], "O3": [3.35, 7.03, 10.05], "O4": [1.83, 7.25, 5.17], "O5": [8.7, 5.5, 8.69], "O6": [9.95, 6.02, 1.6], "O7": [6.91, 10.3, 9.82], "O8": [4.83, 1.74, 10.33], "O9": [7.88, 2.51, 9.58], "O10": [3.38, 1.54, 7.78], "O11": [5.25, 3.6, 7.55], "O12": [9.6, 1.03, 5.96], "O13": [0.93, 9.76, 4.57], "O14": [3.6, 4.59, 0.73], "O15": [1.62, 7.01, 1.68], "O16": [9.94, 3.93, 10.55], "O17": [7.92, 3.6, 6.75], "O18": [5.85, 6.64, 6.92], "O19": [7.98, 9.49, 5.99], "O20": [0.37, 5.46, 3.86], "O21": [3.72, 10.07, 10.21], "O22": [7.04, 3.66, 1.33], "O23": [10.04, 3.41, 4.67], "O24": [1.67, 1.72, 10.28], "O25": [6.2, 4.75, 9.78], "O26": [8.6, 6.66, 6.14], "O27": [9.25, 11.02, 8.39], "O28": [8.6, 8.75, 1.28], "O29": [1.96, 3.29, 6.01], "O30": [10.8, 5.48, 7.01], "O31": [9.49, 2.58, 2.19], "O32": [4.8, 1.53, 5.27], "O33": [3.15, 5.47, 6.84], "O34": [3.21, 10.28, 5.42], "O35": [1.3, 3.38, 1.96], "O36": [5.71, 9.14, 1.21], "O37": [1.4, 10.39, 7.95], "O38": [10.59, 8.8, 6.87], "O39": [5.91, 4.59, 4.98], "O40": [3.18, 5.03, 4.1], "O41": [9.2, 10.91, 3.46], "O42": [5.79, 10.15, 3.89], "O43": [6.98, 7.64, 3.64], "O44": [5.98, 7.48, 9.57], "O45": [0.38, 8.91, 0.02], "O46": [1.98, 4.32, 9.0], "O47": [11.11, 6.68, 9.24], "O48": [5.64, 9.64, 7.41], "O49": [2.97, 8.11, 7.64], "O50": [1.06, 10.74, 1.96], "O51": [4.67, 7.82, 4.86], "O52": [1.94, 1.51, 4.16], "O53": [9.42, 0.45, 0.53], "O54": [4.78, 3.0, 2.86], "O55": [8.41, 5.19, 3.49], "O56": [4.76, 6.61, 2.02], "O57": [3.22, 8.94, 2.57], "O58": [7.09, 2.25, 4.18], "O59": [9.94, 8.42, 3.5], "O60": [6.85, 1.24, 7.35], "O61": [3.83, 0.55, 2.27], "O62": [10.58, 2.77, 7.88], "O63": [7.37, 6.58, 0.84], "Sn64": [2.48, 10.59, 3.38], "Sn65": [10.82, 4.52, 8.84], "Sn66": [9.68, 7.17, 7.73], "Sn67": [8.8, 1.93, 7.72], "Sn68": [8.12, 4.8, 10.51], "Sn69": [9.74, 9.96, 5.19], "Sn70": [7.51, 10.16, 7.87], "Sn71": [2.51, 0.41, 9.1], "Sn72": [6.2, 2.79, 5.97], "Sn73": [8.1, 1.92, 0.8], "Sn74": [10.1, 9.98, 1.9], "Sn75": [10.3, 4.42, 2.87], "Sn76": [1.59, 5.22, 5.44], "Sn77": [5.09, 10.94, 0.46], "Sn78": [5.5, 1.13, 3.38], "Sn79": [1.82, 8.97, 6.3], "Sn80": [7.45, 8.41, 10.55], "Sn81": [4.7, 6.2, 0.04], "Sn82": [5.17, 8.38, 2.98], "Sn83": [8.53, 7.08, 2.59], "Sn84": [4.56, 5.96, 5.49], "Zn85": [5.11, 9.93, 5.66], "Zn86": [2.45, 8.61, 0.64], "Zn87": [6.69, 4.13, 3.25], "Zn88": [0.41, 2.14, 5.58], "Zn89": [4.82, 8.05, 8.12], "Zn90": [9.0, 1.83, 4.1], "Zn91": [2.35, 6.45, 8.49], "Zn92": [0.93, 7.38, 3.45], "Zn93": [10.67, 10.22, 9.44], "Zn94": [3.22, 3.55, 7.62], "Zn95": [0.45, 1.55, 1.29], "Zn96": [11.11, 7.16, 0.51], "Zn97": [2.97, 1.35, 5.91], "Zn98": [5.0, 3.22, 0.96], "Zn99": [6.78, 5.19, 7.82], "Zn100": [5.9, 2.32, 8.89], "Zn101": [7.08, 7.7, 5.61], "Zn102": [2.95, 5.79, 2.3], "Zn103": [2.87, 3.06, 3.32], "Zn104": [9.0, 4.88, 5.54], "Al105": [2.08, 3.57, 0.09]}}, "gap_in_hse06_ev": 2.4, "gap_in_r2scan_ev": 1.2, "levels": [{"charges": "+1/0", "above_valence_edge_in_hse06_ev": null, "below_conduction_edge_in_hse06_ev": null, "notes_on_hse06": ["Here there is no value, as a carrier is spread over the cell at charge 0."]}], "states_in_hse06": [{"charge": "+1", "unpaired_electrons": 0, "lowest_of_the_charges_tried_at_fermi_levels": "throughout the gap", "formation_energy_in_r2scan_ev": -4.86, "correction_included_in_hse06_ev": 0.06, "bonds_of_the_added_Al": "O at 1.77, O at 1.78, O at 1.79, O at 1.80 Å", "unpaired_electrons_tried_in_either_method": [0], "starts": {"HSE06": 1, "r²SCAN": 6}, "largest_force_ev_per_angstrom": 0.017, "relaxed_positions_of_atoms_that_moved_over_0.15_angstrom": {"O14": [3.48, 4.46, 0.61], "O24": [1.91, 1.76, 10.42], "O32": [4.67, 1.74, 5.18], "O35": [1.12, 3.55, 1.63], "O46": [1.92, 4.17, 9.14], "Zn85": [5.09, 9.68, 5.63], "Zn97": [3.0, 1.13, 6.02], "Zn103": [3.28, 3.03, 4.03]}}, {"charge": "0", "unpaired_electrons": 1, "carriers": "some spread over the cell", "bonds_of_the_added_Al": "O at 1.77, O at 1.78, O at 1.79, O at 1.80 Å", "atoms_with_most_spin": [{"atom": "Sn73", "spin": 0.03, "from_the_added_atom_angstrom": 5.1, "bonds": "O at 2.00, O at 2.04, O at 2.04, O at 2.06, O at 2.10 Å"}], "unpaired_electrons_tried_in_either_method": [1], "starts": {"HSE06": 2, "r²SCAN": 11}, "largest_force_ev_per_angstrom": 0.017, "relaxed_positions_of_atoms_that_moved_over_0.15_angstrom": {"O14": [3.48, 4.45, 0.62], "O24": [1.91, 1.76, 10.42], "O32": [4.67, 1.74, 5.18], "O35": [1.12, 3.54, 1.64], "O46": [1.93, 4.17, 9.14], "Zn85": [5.08, 9.68, 5.64], "Zn97": [3.0, 1.14, 6.02], "Zn103": [3.27, 3.03, 4.02]}}]}